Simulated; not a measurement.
{"formula": "Nb3Rh4Zn", "space_group": "Pmma", "property": "relaxed structure and formation energy", "method": {"name": "r²SCAN", "program": "dft", "known_error": "On alloys and other crystals with few anions or none in our tests, it missed measured formation enthalpies by 0.05 eV per atom and volumes by 1.5% on average. Its competing phases and elements may have used any of our builds. Put on one zero, their energies agreed within 0.13 meV per atom in nine of ten, but about one magnetic run in fifty ended in another state."}, "notes": ["A learned potential took the relaxation's first steps, and DFT finished it. No distortion of lower symmetry was looked for, except any that an order of spins or orbitals brings, so the crystal may be unstable against one.", "The hull is built from a list of measured and predicted phases of these elements, in the same method. Most of those were relaxed by a learned potential and then loosely by DFT, which in a few left the potential's cell as it was.", "In our tests the cohesive energies of 22 transition metals missed by 0.4 eV per atom on average, and a compound carries its elements' errors in proportion.", "The states at the Fermi level are averaged over about 0.1 eV.", "A label such as Nb1 counts that element's sites, in the structure's order.", "The formation energy is relative to bcc Nb, fcc Rh and hcp Zn.", "Our list of phases has no other structure of this formula, so none was compared."], "structure": {"cell": {"a": 9.036, "b": 5.665, "c": 4.729}, "sites": [["Nb", "2a", 0, 0, 0], ["Nb", "2e", 0.25, 0, 0.3887], ["Nb", "2f", 0.25, 0.5, 0.3595], ["Rh", "4h", 0, 0.2534, 0.5], ["Rh", "4k", 0.25, 0.2572, 0.8726], ["Zn", "2b", 0, 0.5, 0]], "relaxed_in": "r²SCAN", "before_relaxation": {"source": "a calculated one from the Alexandria database", "space_group": "Pmma", "cell": {"a": 9.106, "b": 5.71, "c": 4.78}, "sites": [["Nb", "2a", 0, 0, 0], ["Nb", "2e", 0.25, 0, 0.3837], ["Nb", "2f", 0.25, 0.5, 0.3572], ["Rh", "4h", 0, 0.2528, 0.5], ["Rh", "4k", 0.25, 0.2573, 0.8696], ["Zn", "2b", 0, 0.5, 0]]}}, "values": {"formation_energy_eV_per_atom": -0.464, "energy_above_hull_meV_per_atom": 59, "cohesive_energy_eV_per_atom": 5.78, "band_gap_eV": 0.0, "states_at_fermi_level_per_eV_per_atom": 0.57, "unenhanced_sommerfeld_coefficient_mJ_per_K2_per_mol_of_atoms": 1.34, "density_g_per_cm3": 10.37, "volume_Å3_per_atom": 15.13, "magnetic_order": "none", "dimensions_of_bonding": 3, "is_polar": false, "nearest_neighbours_Å": {"Nb–Rh": 2.68, "Rh–Zn": 2.71}, "neighbours": {"Nb1": "8 Rh (4 at 2.75 and 4 at 2.77 Å), 2 Zn at 2.83 Å and 2 Nb at 2.91 Å [cuboctahedron]", "Nb2": "8 Rh (2 at 2.71, 4 at 2.73 and 2 at 2.84 Å) and 4 Nb (2 at 2.84 and 2 at 2.91 Å) [anticuboctahedron]", "Nb3": "8 Rh (2 at 2.68, 4 at 2.74 and 2 at 2.79 Å), 2 Zn at 2.83 Å and 2 Nb at 2.84 Å [anticuboctahedron]", "Rh1": "6 Nb (2 at 2.73, 2 at 2.74 and 2 at 2.77 Å), 2 Zn at 2.75 Å and 4 Rh (1 at 2.79, 2 at 2.86 and 1 at 2.87 Å) [cuboctahedron]", "Rh2": "6 Nb at 2.68 to 2.84 Å, 2 Zn at 2.71 Å and 4 Rh (1 at 2.75, 2 at 2.86 and 1 at 2.91 Å) [anticuboctahedron]", "Zn": "8 Rh (4 at 2.71 and 4 at 2.75 Å) and 4 Nb at 2.83 Å [cuboctahedron]"}, "lowest_mixture_of_other_formulas": [{"formula": "NbRh", "space_group": "P4/mmm", "share_of_atoms": 0.5, "formation_energy_eV_per_atom": -0.452, "structure_is_from": "the Materials Project"}, {"formula": "NbRh2Zn", "space_group": "I4/mmm", "share_of_atoms": 0.5, "formation_energy_eV_per_atom": -0.595, "structure_is_from": "OQMD"}], "energy_above_that_mixture_meV_per_atom": 59}, "notes_on_the_results": {"notes": ["No lower state came from starting with parallel or opposed spins."]}, "run_times": {"relaxation_and_ground_state": ["The learned potential PET-MAD, first guess at the structure, which DFT may not use (16 atoms): 12 s on 4 vCPUs (Intel Xeon).", "r²SCAN single point, 2 runs (16 atoms): 23 s (36 k-points, spin-polarised) and 23 s (144 k-points, light settings) on 4 vCPUs (Intel Xeon).", "r²SCAN single point, 9 runs: from 9 s (16 atoms, 144 k-points, spin-polarised, light settings) to 31 s (32 atoms, 72 k-points, spin-polarised, light settings) on 16 vCPUs, summing to 2.5 min.", "r²SCAN relaxation (16 atoms, 180 k-points, 6 steps): 19 s on 16 vCPUs (Intel Xeon).", "r²SCAN single point with band energies (16 atoms, 180 k-points, bands at 195 k-points): 24 s on 16 vCPUs (Intel Xeon).", "Together these used 56 vCPU-minutes."]}}